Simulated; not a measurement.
{"formula": "Bi2O3", "space_group": "P2_1/c", "property": "the gap and the moments in a hybrid functional", "method": {"name": "a hybrid functional, starting from the crystal as relaxed in r²SCAN", "program": "dft", "settings": {"hybrid": "r2SCAN0"}, "run_in": "r²SCAN0", "as_run": ["The DFT code calculated the crystal as relaxed in r²SCAN, with no atom moved, in r²SCAN0, which has 25% exact exchange at every range, with the rest of exchange and correlation from r²SCAN."], "in_general": "Bands and any moments are made self-consistent in the hybrid from the ground state's magnetic order, with atoms held and without spin–orbit coupling. The less a crystal screens, the more exact exchange it needs. In our tests against 125 nonmagnetic solids' measured gaps, HSE06 was mostly nearer where PBE0 gave under 5 eV, which averaged 0.5 too wide. PBE0 was nearer above. Beyond 6.5 eV both fell short. The DFT code gives the levels and the moments, and our own scripts find the band edges among them.", "caveats": ["Spin–orbit coupling, which is left out, may narrow this gap. In our tests on 266 insulators with bismuth, pooled over methods from PBE and r²SCAN to hybrids and G₀W₀, it took 0.45 eV off the gap in the median, and up to 1.7."]}, "notes": ["The DFT code calculated the crystal as relaxed in r²SCAN, with no atom moved, in r²SCAN0, which has 25% exact exchange at every range, with the rest of exchange and correlation from r²SCAN."], "values": {"band_gap_by_r²SCAN0_in_eV": 4.34}, "structure": {"cell": {"a": 5.87, "b": 8.222, "c": 7.514, "beta": 112.94}, "sites": [["Bi", "4e", 0.0239, 0.1821, 0.3623], ["Bi", "4e", 0.4589, 0.5419, 0.723], ["O", "4e", 0.232, 0.5288, 0.9911], ["O", "4e", 0.2652, 0.5478, 0.3731], ["O", "4e", 0.277, 0.1963, 0.2084]], "relaxed_in": "r²SCAN", "starting_structure": "a measured one from the Crystallography Open Database"}, "notes_on_the_results": {"notes": ["Band gap (r²SCAN0): 4.34 eV, indirect, from a point near k = (0.14, 0, −0.52) to Γ. The least direct gap is 4.57 eV, at a point near k = (0.26, 0, 0.28). Spin–orbit coupling, which is left out, may narrow this gap. In our tests on 266 insulators with bismuth, pooled over methods from PBE and r²SCAN to hybrids and G₀W₀, it took 0.45 eV off the gap in the median, and up to 1.7. r²SCAN's own gap is 2.76 eV, and its least direct gap is 2.97 eV. Here k is in the reciprocal axes of the conventional cell."]}, "run_times": {"this_calculation": ["r²SCAN0 single point with band energies (20 atoms, 36 k-points, bands at 10 k-points): 6.1 min on 16 vCPUs (Intel Xeon)."]}}